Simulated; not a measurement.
{"fragment": "SiI3N(C(CH3)(NCH(CH3)2))(CH(CH3)2)", "formula": "SiC8H17N2I3", "face": "CoSi(100)", "about": "Part of a network of reactions for the thermal atomic layer deposition of CoSi on itself. The slab was cut from the crystal at rev-vdW-DF2's lattice (a = 4.419 Å), and is 7.5 Å thick, with its lowest 50% of atoms held and Co and Si outermost. In rev-vdW-DF2 it had the lowest surface energy, by only 1 to 3%, of 29 endings of 6 low-index faces that aren't polar, each in its smallest cell, at chemical potentials midway between those of the film's equilibria with its two neighbouring solids. In rev-vdW-DF2's tests of this slab with Cl, CO and an adatom, a finer k-mesh than the energies' moved an energy of adsorption by up to 0.008 eV (0.5%), a wider cell (where the site was the same) by 0.005 eV (0.3%), and more held layers by 0.01 eV (0.7%), where the percentages are of those energies' mean size. The clean slab has no moment in rev-vdW-DF2, but r²SCAN+rVV10 has a magnetic state that is 20 meV an atom lower, which isn't used.", "method": "Plane-wave PAW DFT. rev-vdW-DF2 made the structures and vibrations, from starts that learned potentials proposed, and r²SCAN+rVV10, optB88-vdW and RPBE are single points on those structures. optB88-vdW is close kin to rev-vdW-DF2, so their agreement shows little, and RPBE has no dispersion, so it binds large fragments too weakly. A star marks what is adsorbed. Each fragment is alone in its cell on a clean face, where a film that grows is crowded and rough. Energies are electronic, with no zero-point energy unless they say so. The slab is Co64Si64, with its lowest 64 atoms held, in a cell of 1.56 nm² by 27.5 Å, with a dipole correction. Its k-mesh is 2×2 shifted for structures and 2×2 shifted for energies, which are extrapolated from a Gaussian smearing of 0.2 eV. Each energy had a search for lower electronic states. rev-vdW-DF2's also tested for a magnet, and the other methods have spin only where it found one. Free molecules and solids were relaxed in rev-vdW-DF2 too, in cells and meshes of their own, and each method has one cutoff for them and the slab. Atoms count as bonded within 1.22 times the sum of their covalent radii plus 0.1 Å, and hollows of different stacking aren't told apart. Wavenumbers are with the slab held still, so by the reduced mass the stretch of a bond to one of its atoms is too low, by up to about half where that atom is much the lighter.", "search": "The learned potential PET-MAD relaxed 112 starts, which were made by bringing the free molecule down onto the face, and as that could put its centre on the slab, 72 more that were docked. It then tried 96 changes to the lowest. Another learned potential relaxed 144 more starts. DFT relaxed 4 of the proposed structures.", "known_errors": ["Against 9 binding energies of H, O and small molecules on Ru, Rh and Ir, derived from measurements, the mean absolute error was 0.33 eV (29% of the mean size) in rev-vdW-DF2, 0.49 (43%) in r²SCAN+rVV10, 0.33 (29%) in optB88-vdW and 0.29 (25%) in RPBE. In rev-vdW-DF2, all of them were too strong. RPBE's error is mostly that of NH₃ and two alkanes, which it binds too weakly or not at all. In rev-vdW-DF2, 7 differences between them of over 0.2 eV (0.61 on average) were 25% off, and 100% had the right sign. So rev-vdW-DF2 missed our pass mark (0.2 eV and 25%, with differences under 50% off and 85% right in sign). Trends between faces are barely tested. No measured case had a halogen, a precursor or a large ligand, or was on Mo or a compound.", "A random 75 early fragments were searched again, about three times as hard and from another seed. In rev-vdW-DF2 that found a state over 0.1 eV lower (3% of a mean formation energy) in 6 of them, by at most 0.8 eV. The larger ones among them had had about 50 to 65 starts on PET-MAD, where later ones have 112."], "first_starts_that_became_something_else_on_PET-MAD": {"SiI2N(C(CH3)(NCH(CH3)2))(CH(CH3)2)* + I*": 1}, "in_rev-vdW-DF2": {"bonded": "Si to 1 Si; I to 1 Co (×3)", "bonds_to_the_slab_Å": {"Si28–Si(s)": [2.67], "I29–Co(s)": [2.56], "I30–Co(s)": [2.53], "I31–Co(s)": [2.55]}, "own_bonds_Å": {"C1–C5": 1.51, "C5–N6": 1.28, "N6–C7": 1.45, "C7–C9": 1.53, "C7–C13": 1.52, "C5–N17": 1.44, "N17–C18": 1.49, "C18–C20": 1.53, "C18–C24": 1.53, "N17–Si28": 1.76, "Si28–I29": 2.71, "Si28–I30": 3.07, "Si28–I31": 2.84}, "bader_charge_e": -0.43, "bader_charges_e": {"C1": 0.02, "C5": 0.99, "N6": -1.12, "C7": 0.36, "C9": 0.03, "C13": -0.0, "N17": -1.44, "C18": 0.33, "C20": 0.02, "C24": 0.02, "Si28": 1.22, "I29": -0.28, "I30": -0.33, "I31": -0.31}, "work_function_eV": {"clean": 4.79, "with_it": 4.38}, "d_band_centre_of_the_bonded_atoms_when_clean_eV": -1.05, "largest_move_of_a_slab_atom_Å": 0.18, "wavenumbers_cm-1": "27 32 39 48 49 55 61 72 73 78 88 93 109 118 123 125 131 134 147 186 201 207 215 230 251 268 281 289 336 340 379 438 449 469 481 572 603 638 825 841 879 898 902 923 934 951 954 1028 1041 1094 1102 1108 1122 1147 1151 1177 1265 1298 1298 1314 1347 1348 1350 1361 1370 1395 1418 1421 1425 1429 1435 1438 1448 1451 1458 1630 2568 2854 2938 2940 2945 2949 2952 2974 3008 3012 3015 3016 3018 3020 3035 3035 3057", "poses_and_their_eV_above_it_on_the_structures_mesh": [["Si to 1 Si; I to 1 Co (×3)", 0.0], ["Si to 1 Si; I to 1 Co (×3)", 0.06], ["I to 1 Co (×2)", 1.12]]}, "run_times": ["a search for a fragment's poses with the learned potential PET-MAD (159 atoms): 2,697 s on 16 vCPUs (Intel Xeon).", "relaxations with a learned potential, and not DFT (159 atoms): 40 s on one shared H100.", "rev-vdW-DF2 relaxation of a slab, 5 runs (128 to 159 atoms): 64 to 644 s each on 16 vCPUs (AMD EPYC, Intel Xeon).", "rev-vdW-DF2 single point on a slab, with a search for lower electronic states, 3 runs (128 to 159 atoms): 39 to 2,910 s each on 16 vCPUs (AMD EPYC).", "r²SCAN+rVV10 single point on a slab, with a search for lower electronic states, 2 runs (128 to 159 atoms): 226 to 283 s each on 16 vCPUs (AMD EPYC).", "optB88-vdW single point on a slab, with a search for lower electronic states, 2 runs (128 to 159 atoms): 64 to 91 s each on 16 vCPUs (AMD EPYC, Intel Xeon).", "RPBE single point on a slab, with a search for lower electronic states, 2 runs (128 to 159 atoms): 42 to 56 s each on 16 vCPUs (AMD EPYC).", "rev-vdW-DF2 force constants of an adsorbate by finite differences in the DFT code, 6 runs (159 atoms): 847 to 1,823 s each on 16 vCPUs (AMD EPYC, Intel Xeon)."]}